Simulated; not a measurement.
{"formula": "CaBi2Ta2O9", "space_group": "Cmc2_1", "property": "point defect", "of": {"defect": "Li on Ca's site"}, "method": {"name": "HSE06 supercell at one k-point, with the atoms held where r²SCAN left them after a search in PBEsol, and corrected for its size", "program": "VASP 6.6.1, with our DFT code for the band gap and the permittivities, and pydefect 0.10.1 for the correction", "known_error": "Only two deep acceptors' levels were checked, which were 0.06 and 0.13 eV deeper than measured; it binds localised holes less deeply than our study in r²SCAN, by up to 2 eV in the widest gaps."}, "notes": ["Charges from +1 to −1 were calculated, in a supercell of 112 atoms whose images lie 11.0 Å apart. There, at one mean-value k-point, away from Γ, VASP relaxed ten defect structures with PBEsol, and then, with r²SCAN, the best at each charge that the defect held. A relaxation stops, often at its first step in the second functional, once it is predicted to gain under 4 meV more in the first or 8 meV in the second, and that gain is counted. One that runs out of steps may have up to 50 meV left. The size correction (after Kumagai and Oba) uses a static permittivity of 55 to 68 by axis.", "This Li has no valence electron left to give once the defect's charge is −1, so at +1 the further holes are on the host's atoms. Only the nearest neighbours are listed, so longer bonds may be left out.", "In such a compound of Bi and Ta, HSE06's gap may be too wide as well as too narrow, and the levels' depths err with it.", "The remaining notes are on the crystal's structure and ground state.", "With spin–orbit coupling a gap in r²SCAN is usually too narrow, so it needn't be nearer the real one than the gap without."], "caution": "Some of these results are doubtful; see the notes after them.", "structure": {"cell": {"a": 25.101, "b": 5.435, "c": 5.491}, "sites": [["Ca", "4a", 0, 0.2447, 0], ["Bi", "8b", 0.1989, 0.2213, 0.0418], ["Ta", "8b", 0.0815, 0.2525, 0.4659], ["O", "4a", 0, 0.3274, 0.4297], ["O", "8b", 0.0615, 0.0371, 0.7342], ["O", "8b", 0.0858, 0.4483, 0.1515], ["O", "8b", 0.1543, 0.1722, 0.4522], ["O", "8b", 0.251, 0.484, 0.2635]], "relaxed_in": "r²SCAN", "starting_structure": "a measured one from the Crystallography Open Database"}, "values": {"host_band_gap_eV": 4.25, "stable_charges": null, "transition_levels": [{"charges": "+1/-1", "above_valence_band_eV": null, "below_conduction_band_eV": null}]}, "ground_state": {"method": "r²SCAN", "program": "our DFT code", "energy_above_hull_meV_per_atom": 0, "magnetic_order": "none"}, "notes_on_the_results": {"notes": ["VASP then ran HSE06 on three of the defect's structures and on the perfect cell, with the atoms held. Those are the states that were stable in r²SCAN or might become so, and the hybrid hasn't tested any other charge. The valence-band top is the perfect cell's highest level, moved by r²SCAN's step from its k-point to the true top, and the gap of 4.3 eV is HSE06's by our DFT code. These values leave out spin–orbit coupling, which narrows the ground state's gap by 0.15 eV.", "The study in r²SCAN has these doubts. A hole traps itself beside it by 0.64 eV, and in the perfect crystal by 0.53 eV, so the defect hardly binds it, and the energy and levels at a charge of 0 aren't counted. The hybrid ran only on its structures, so a level beside a charge of 0 isn't settled here either.", "As the Fermi level rises through the gap, the defect's charge seems to go from +1 to −1. (+1/−1) isn't settled: at a charge of 0, the study in r²SCAN, with self-interaction taken out, traps its hole, and the hybrid binds it less than that study does, and by under 0.6 eV if at all, on a structure from that study. Whatever that state's energy, the charges +1 and −1 cross 0.53 eV above the valence-band top and 3.72 eV below the conduction-band bottom, so the acceptor level is at least that deep. The charge of +1 may not be stable at all, since the state at a charge of 0 may lie lower.", "Counting from the valence-band top, the study from r²SCAN's energies, in the same gap, has (+1/0) unsettled at 0.29 eV; (0/−1) at 0.64 eV. That study's energy at a charge of 0 isn't plain r²SCAN's, whose self-interaction tends to spread a carrier. The trapped hole's energy is taken from its orbital, as calculated in the same structure without that carrier. Not all of that study's levels are settled.", "At a charge of −1, it has 8 O at 2.27 to 2.60 Å, where Ca had 8 O at 2.36 to 2.56 Å. At a charge of +1, it has 7 O at 2.06 to 2.73 Å, where Ca had 8 O at 2.36 to 2.56 Å (of which 1 O is now 2.66 Å away), and lies 0.4 Å off the site, and one O atom has moved 1.1 Å off its site, and two O have formed a bond of 1.52 Å.", "At a charge of +1, HSE06 leaves a force of 0.9 eV/Å, net of any in the perfect cell, on an atom, so that state might gain up to some tenths of an eV by relaxing. With self-interaction taken out, the study in r²SCAN traps a hole 0.64 eV from the valence-band top, at a charge of 0. Methods can differ by half an eV or more on such a carrier, even on one structure.", "These further numbers aren't settled. A state at a charge of 0 isn't counted, since a carrier is bound less than in r²SCAN with its self-interaction taken out. If it is counted, then by HSE06's own states, at +1, 0 and −1, the metastable (0/−1) lies 0.30 eV above the valence-band top.", "The remaining notes are on the crystal's structure and ground state.", "Learned potentials relaxed some other structures of this formula and put them higher, and DFT didn't calculate them, so one may still be lower.", "Without spin–orbit coupling, a wide gap in r²SCAN of an oxide of Bi is typically within about 10% of the measured edge of absorption."]}, "run_times": {"this_property": ["Our DFT code, r²SCAN single point (28 atoms, 36 k-points): 22 s on 4 vCPUs (AMD EPYC).", "Our DFT code, HSE06 single point with band energies (28 atoms, 20 k-points, bands at 2 k-points): 2.3 min on 16 vCPUs (AMD EPYC).", "Our DFT code, r²SCAN single point with band energies (28 atoms, 72 k-points, bands at 4 k-points): 21 s on 16 vCPUs (AMD EPYC).", "Our DFT code, r²SCAN DFPT Γ-point phonons, permittivity and Born charges with their ground state (28 atoms, 36 k-points, further k-points of its own for the field's response): 5.5 min on 4 vCPUs (Intel Xeon 6975P-C).", "Our DFT code, r²SCAN DFPT Γ-point phonons with their ground state (28 atoms, 100 k-points): 2.7 min on 16 vCPUs (AMD EPYC).", "pydefect, finite-size charge corrections, 20 runs: 2 to 5 s each on 4 vCPUs (AMD EPYC), summing to 54 s.", "Its runs, timed or not, include those on the perfect crystal, and the semilocal search for the defect's structures."]}}